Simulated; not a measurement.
{"formula": "Ba8RhPdAg2", "space_group": "P2/m", "property": "relaxed structure and formation energy", "method": {"name": "r²SCAN", "program": "dft", "known_error": "On alloys and other crystals with few anions or none in our tests, it missed measured formation enthalpies by 0.05 eV per atom and volumes by 1.5% on average. Its competing phases and elements may have used any of our builds. Put on one zero, their energies agreed within 0.13 meV per atom in nine of ten, but about one magnetic run in fifty ended in another state."}, "notes": ["A learned potential took the relaxation's first steps, and DFT finished it. No distortion of lower symmetry was looked for, except any that an order of spins or orbitals brings, so the crystal may be unstable against one.", "The hull is built from a list of measured and predicted phases of these elements, in the same method. Most of those were relaxed by a learned potential and then loosely by DFT, which in a few left the potential's cell as it was.", "In our tests the cohesive energies of 22 transition metals missed by 0.4 eV per atom on average, and a compound carries its elements' errors in proportion.", "The states at the Fermi level are averaged over about 0.1 eV.", "A label such as Ba1 counts that element's sites, in the structure's order.", "The formation energy is relative to bcc Ba, fcc Rh, fcc Pd (ferromagnetic in r²SCAN, unlike the real metal; the moments lower that metal by about 10 meV per Pd atom) and fcc Ag.", "Our list of phases has no other structure of this formula, so none was compared."], "values": {"formation_energy_eV_per_atom": -0.258, "energy_above_hull_meV_per_atom": 27, "cohesive_energy_eV_per_atom": 2.89, "band_gap_eV": 0.0, "states_at_fermi_level_per_eV_per_atom": 0.47, "unenhanced_sommerfeld_coefficient_mJ_per_K2_per_mol_of_atoms": 1.1, "density_g_per_cm3": 4.46, "volume_Å3_per_atom": 47.22, "magnetic_order": "none", "dimensions_of_bonding": 3, "is_polar": false, "nearest_neighbours_Å": {"Ba–Rh": 3.04, "Ba–Pd": 3.16, "Ba–Ag": 3.34}, "neighbours": {"Ba1": "1 Rh at 3.04 Å and 2 Ag at 3.36 Å", "Ba2": "1 Pd at 3.16 Å and 2 Ag at 3.34 Å", "Ba3": "1 Rh at 3.11 Å, 1 Pd at 3.22 Å and 1 Ag at 3.41 Å", "Rh": "6 Ba (2 at 3.04 and 4 at 3.11 Å) [octahedron, angles 85 to 95°]", "Pd": "6 Ba (2 at 3.16 and 4 at 3.22 Å) [octahedron, angles 81 to 99°]", "Ag": "6 Ba (2 at 3.34, 2 at 3.36 and 2 at 3.41 Å) [octahedron]"}, "lowest_mixture_of_other_formulas": [{"formula": "Ba4Rh", "space_group": "P3_121", "share_of_atoms": 0.417, "formation_energy_eV_per_atom": -0.199, "structure_is_by_analogy": true}, {"formula": "BaAg", "space_group": "Pnma", "share_of_atoms": 0.333, "formation_energy_eV_per_atom": -0.267, "structure_is_from": "the Materials Project"}, {"formula": "Ba2Pd", "space_group": "R3m", "share_of_atoms": 0.25, "formation_energy_eV_per_atom": -0.452, "structure_is_from": "OQMD"}], "energy_above_that_mixture_meV_per_atom": 27}, "structure": {"cell": {"a": 7.685, "b": 9.466, "c": 7.79, "beta": 90.43}, "sites": [["Ba", "2m", 0.2585, 0, 0.2979], ["Ba", "2n", 0.2696, 0.5, 0.3078], ["Ba", "4o", 0.2081, 0.2418, 0.8268], ["Rh", "1a", 0, 0, 0], ["Pd", "1b", 0, 0.5, 0], ["Ag", "2l", 0.5, 0.2455, 0.5]], "relaxed_in": "r²SCAN", "before_relaxation": {"source": "a calculated one from the Alexandria database", "space_group": "P2/m", "cell": {"a": 7.678, "b": 9.455, "c": 7.885, "beta": 90.36}, "sites": [["Ba", "2m", 0.2444, 0, 0.3117], ["Ba", "2n", 0.2549, 0.5, 0.3202], ["Ba", "4o", 0.2217, 0.2428, 0.8379], ["Rh", "1a", 0, 0, 0], ["Pd", "1b", 0, 0.5, 0], ["Ag", "2l", 0.5, 0.2458, 0.5]]}}, "notes_on_the_results": {"notes": ["No lower state came from starting with parallel spins."]}, "run_times": {"relaxation_and_ground_state": ["The learned potential PET-MAD, first guess at the structure, which DFT may not use (12 atoms): 13 s on 4 vCPUs (AMD EPYC).", "r²SCAN single point, 2 runs (12 atoms): 22 s (72 k-points, light settings) and 74 s (3×3×3 k-mesh, spin-polarised) on 4 vCPUs (AMD EPYC).", "r²SCAN single point, 2 runs (12 atoms, 72 k-points, spin-polarised, light settings): 13 to 28 s each on 16 vCPUs (AMD EPYC).", "r²SCAN relaxation, 2 runs (12 atoms): 21 s (160 k-points, 2 steps) and 39 s (72 k-points, 10 steps) on 16 vCPUs (AMD EPYC).", "r²SCAN single point with band energies (12 atoms, 90 k-points, bands at 138 k-points): 35 s on 16 vCPUs (AMD EPYC).", "Together these used 44 vCPU-minutes."]}}